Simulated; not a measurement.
{"formula": "C14H16N2O8Zn", "space_group": "P-1", "property": "surface energy and band edges", "of": {"face": "(1 1 0)", "terminations": ["H, with 2 H at 0.11 Å, H (out of 3 H) at 0.31 Å and C at 0.52 Å beneath it as cut", "2 H (out of 3 H), with H at 0.73 Å beneath it as cut"]}, "method": {"name": "r²SCAN+rVV10 on a slab, with HSE06 for the band edges that are marked so", "program": "dft", "known_error": "In our tests on ten faces, ionisation energies were on average 0.4 eV off in HSE06 and 0.8 in r²SCAN, and up to 1.1 and 1.7 too low (MgO), and seven faces' affinities 0.3 and 0.4 eV off on average, and up to 0.9 and 1.2; the surface energy is untested."}, "notes": ["Layers, chains or molecules can stay where the learned potential left them, with forces under the limit, so the outer atoms' moves are unsure.", "The cut isn't flat, but goes round some atoms.", "The slab's two sides differ, so its energy and stress are their means, and any pair of numbers is in the order of the terminations.", "The slab is bare and stoichiometric. A learned potential (PET-OMat) chose its cut and starting positions, from which r²SCAN+rVV10 relaxed it, with its middle held. A reconstruction may have been missed.", "The remaining notes are on the crystal's structure and ground state.", "The gap in r²SCAN+rVV10 is typically 20 to 30% too narrow, by our tests."], "values": {"mean_surface_energy_J_per_m2": 0.22, "ionisation_energy_eV": [5.2, 5.89], "electron_affinity_eV": [3.16, 3.85], "ionisation_energy_hse06_eV": [5.78, 6.48], "electron_affinity_hse06_eV": [2.9, 3.61], "mean_tensile_surface_stress_averaged_over_directions_N_per_m": 0.1, "outer_atoms_move_out_from_slab_middle_A": [{"H": -0.44}, {"H": {"least": 0.06, "greatest": 0.2}}]}, "structure": {"cell": {"a": 5.315, "b": 7.014, "c": 9.787, "alpha": 88.05, "beta": 84.94, "gamma": 74.6}, "sites": [["N", "2i", 0.1411, 0.3222, 0.8315], ["H", "2i", 0.18, 0.8236, 0.4227], ["H", "2i", 0.2539, 0.0479, 0.4398], ["H", "2i", 0.2321, 0.5271, 0.098], ["H", "2i", 0.3473, 0.3842, 0.327], ["H", "2i", 0.3564, 0.794, 0.8485], ["H", "2i", 0.4363, 0.3058, 0.5163], ["H", "2i", 0.5134, 0.7945, 0.9825], ["H", "2i", 0.5146, 0.1797, 0.7547], ["Zn", "1a", 0, 0, 0], ["C", "2i", 0.0322, 0.4687, 0.57], ["C", "2i", 0.0403, 0.944, 0.6955], ["C", "2i", 0.09, 0.9816, 0.4351], ["C", "2i", 0.0959, 0.5539, 0.1883], ["C", "2i", 0.1528, 0.4797, 0.3169], ["C", "2i", 0.2803, 0.3504, 0.5972], ["C", "2i", 0.331, 0.2786, 0.7273], ["O", "2i", 0.1042, 1.0025, 0.1943], ["O", "2i", 0.1836, 0.2372, 0.9523], ["O", "2i", 0.2728, 0.8404, 0.6887], ["O", "2i", 0.3487, 0.782, 0.9503]], "relaxed_in": "r²SCAN+rVV10", "starting_structure": "a measured one from the Crystallography Open Database", "slab": {"atoms": 205, "thickness_A": 23.6, "surface_cell": {"a": 7.59, "b": 9.79, "gamma": 91.7}}}, "ground_state": {"method": "r²SCAN+rVV10", "program": "dft", "energy_above_hull_meV_per_atom": 235, "magnetic_order": "none"}, "notes_on_the_results": {"notes": ["The cut breaks 1.3 Zn–O (2.16 Å) bonds per nm², besides 1.3 H···O (1.74 Å) hydrogen bonds, for the two new faces together.", "The remaining notes are on the crystal's structure and ground state.", "Its volume ends 6% smaller than in the measured structure from which it began. The calculation leaves out thermal and zero-point expansion."]}, "run_times": {"this_property": ["The learned potential PET-OMat, first guess at the structure, which DFT may not use (41 atoms): 21 s on 4 vCPUs (AMD EPYC).", "The learned potential PET-OMat, screening and relaxations of candidate slabs, 4 runs: from 4.4 min (at most 128 atoms, 1 face) to 13 min (at most 128 atoms, 11 faces) on 16 vCPUs, summing to 29 min.", "r²SCAN+rVV10 relaxation in a fixed cell, 8 runs (cell with vacuum): from 37 s (82 atoms, 8 k-points, 10 steps) to 2.5 min (205 atoms, 6 k-points, 12 steps) on 16 vCPUs (AMD EPYC), summing to 11 min.", "r²SCAN+rVV10 single point, 18 runs: from 7 s (41 atoms, 48 k-points) to 71 s (205 atoms, 9 k-points, cell with vacuum) on 16 vCPUs, summing to 8.6 min.", "r²SCAN+rVV10 single point with band energies, 6 runs: from 7 s (41 atoms, 30 k-points, bands at 1 k-point) to 2.0 min (205 atoms, 9 k-points, bands at 17 k-points, cell with vacuum) on 16 vCPUs (AMD EPYC), summing to 5.7 min.", "HSE06 single point with band energies (41 atoms, 30 k-points, bands at 3 k-points): 32 s on 16 vCPUs (AMD EPYC).", "HSE06 single point, 4 runs (cell with vacuum): from 61 s (123 atoms, 4 k-points) to 2.9 min (164 atoms, 4 k-points) on 16 vCPUs, summing to 6.8 min.", "Together these used 17 vCPU-hours.", "These runs were for 4 cuts of its faces together."]}}